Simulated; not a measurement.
{"reaction": "Ga(dmae)3 → Ga(dmae)2 + dmae", "what": "Loss of dmae from tris(2-dimethylaminoethoxo)gallium as a radical, in the gas", "ligands": {"dmae": "2-dimethylaminoethoxo"}, "about": "Each species is calculated as one uncharged molecule in vacuum, in its lowest form found, whatever its form in a real solid, liquid or vapour. Molecules are chosen to fill series, and some have never been made.", "series": ["Loss of dmae from M(dmae)3 as a radical, in the gas", "Loss of X from GaX3 as a radical, in the gas", "Loss of dmae from Ga(dmae)Z2 as a radical, in the gas"], "method": {"program": "The DFT code, in Gaussian basis sets, with all electrons and scalar relativity (X2C).", "structures": "Shapes, conformers and spins were searched with the learned potential OrbMol-v2. The lowest few of each spin were then relaxed in PBE0-D3(BJ), which also gave the harmonic vibrations. That used x2c-TZVPPall on C and H, and the energies' basis on other atoms.", "energies": "Single points on those structures, each with a search for lower electronic states, in x2c-TZVPPall (quadruple zeta from K on) with added diffuse functions, and with no counterpoise correction. Open shells are unrestricted, and so is a singlet where that lowers it. Each species has the spin that is lowest in ωB97M-V, which is the main method. ωB97M(2) is a double hybrid.", "thermal_terms": "An ideal gas at 1 bar, of rigid rotors with PBE0-D3(BJ)'s unscaled harmonic vibrations. The entropy of modes under about 100 cm⁻¹ is damped by Grimme's formula. Only one conformer counts, so entropies and free energies of floppy molecules are rough. All the methods share these terms, and the spin–orbit shift.", "charges_and_bond_orders": "Intrinsic charges and spin populations come from the DFT code's own form of intrinsic atomic orbitals, and bond orders are Wiberg–Mayer indices in similar orbitals.", "spin_orbit_coupling": "Only degenerate radicals' first-order lowering is counted, from their PBE0 orbitals, or for a free atom from the DFT code's built-in PBE atom."}, "check_against_measurements": "This reaction counts as unchecked, as the check had too few cases like it. On 36 measured main-group bond enthalpies (nearly all to H, halogens or alkyls, and none of them to Ga or In), ωB97M-V is off by a mean of 10 kJ/mol (3.1%), and passes the marks that were set beforehand.", "check_of_the_search": "Of 139 random reactions that were searched again, with 2.5 times the effort and other random starts, 0 of 263 species and 2 of 32 saddles came out over 4 kJ/mol lower. The largest fall in a barrier was 41 kJ/mol (13%). The reaction enthalpies moved by a mean of 0.1 kJ/mol (0.04%). That leaves out 1 whose repeat hadn't ended.", "products_less_reactants": {"enthalpy_at_298_K_kJ_per_mol": {"ωB97M-V": 406.6, "PBE0-D3(BJ)": 372.8, "r²SCAN-D4": 354.1, "ωB97M(2)": 410.8}, "agreement": "The 4 values agree on its sign. They span 57 kJ/mol, or 14% of ωB97M-V's.", "its_parts_kJ_per_mol": {"ωB97M-V electronic energy": 419.7, "spin–orbit shift": 0.0, "PBE0-D3(BJ) zero-point energy": -14.4, "heating to 298 K": 1.3}, "PBE0-D3(BJ)_entropy_at_298_K_J_per_mol_K": 217, "ωB97M-V_Gibbs_energy_at_1_bar_kJ_per_mol": {"298 K": 342, "500 K": 296, "700 K": 250}, "D3(BJ)_dispersion's_part_of_PBE0's_value_kJ_per_mol": 29.3}, "the_broken_bond_in_PBE0-D3(BJ)": {"ligand": "dmae", "binds": "by 1 of its 2 possible donor atoms", "distances_Å": {"Ga–O": 1.828, "Ga–N": 4.161}, "sum_of_those_bonds'_orders": 0.67, "relaxed_force_constant_N_per_m": 277, "ligand's_intrinsic_charge_e": -0.5, "ligand's_Bader_charge_e": -0.71, "electronic_energy_to_part_the_unrelaxed_fragments_kJ_per_mol": 430, "their_relaxation_afterwards_kJ_per_mol": {"the rest": -16, "the ligand": -28}}, "ceilings_on_the_rate": {"method": "A rough ceiling, as no path was searched: the equilibrium constant, times the rate at which the two products would rejoin if every collision of hard spheres 5 Å across did so, and at most kT/h. A barrier to rejoining, a change of spin or the need to line up makes the real rate lower, perhaps by powers of ten. It's the forward rate alone, in the high-pressure limit, so a small molecule at a reactor's pressure can be far slower, and a surface far faster. The rates aren't checked against measurements, and an error of 10 kJ/mol changes one 8-fold at 300 °C. The methods share their entropies, whose error can be tenfold too, and isn't in the spread.", "200 °C": {"log10_of_the_rate_per_s": {"ωB97M-V": -23.7, "PBE0-D3(BJ)": -19.9, "r²SCAN-D4": -17.9, "ωB97M(2)": -24.1}, "spread_across_methods_in_powers_of_ten": 6.3, "in_ωB97M-V": {"set_by": "the products' parting", "ΔH_kJ_per_mol": 405, "log10_of_the_prefactor_of_exp(−ΔH/RT)_per_s": 21.1}}, "300 °C": {"log10_of_the_rate_per_s": {"ωB97M-V": -15.8, "PBE0-D3(BJ)": -12.7, "r²SCAN-D4": -11.0, "ωB97M(2)": -16.2}, "spread_across_methods_in_powers_of_ten": 5.2, "in_ωB97M-V": {"set_by": "the products' parting", "ΔH_kJ_per_mol": 405, "log10_of_the_prefactor_of_exp(−ΔH/RT)_per_s": 21.1}}, "400 °C": {"log10_of_the_rate_per_s": {"ωB97M-V": -10.3, "PBE0-D3(BJ)": -7.7, "r²SCAN-D4": -6.2, "ωB97M(2)": -10.6}, "spread_across_methods_in_powers_of_ten": 4.4, "in_ωB97M-V": {"set_by": "the products' parting", "ΔH_kJ_per_mol": 404, "log10_of_the_prefactor_of_exp(−ΔH/RT)_per_s": 21.0}}}, "species": [{"species": "Ga(dmae)3", "name": "tris(2-dimethylaminoethoxo)gallium", "formula": "C12H30GaN3O3", "spin": "singlet", "starts_relaxed": {"by the learned potential": 40, "by DFT, until clearly higher": 3}, "in_PBE0-D3(BJ)": {"bonds_to_the_centre": [{"ligand": "dmae", "count": 1, "binds": "by 1 of its 2 possible donor atoms", "distances_Å": {"Ga–O": 1.828, "Ga–N": 4.161}, "sum_of_those_bonds'_orders": 0.67, "relaxed_force_constant_N_per_m": 277, "ligand's_intrinsic_charge_e": -0.5}, {"ligand": "dmae", "count": 1, "binds": "by 2 of its 2 possible donor atoms", "distances_Å": {"Ga–O": 1.85, "Ga–N": 2.165}, "sum_of_those_bonds'_orders": 1.01, "ligand's_intrinsic_charge_e": -0.29}, {"ligand": "dmae", "count": 1, "binds": "by 2 of its 2 possible donor atoms", "distances_Å": {"Ga–O": 1.846, "Ga–N": 2.203}, "sum_of_those_bonds'_orders": 1.0, "ligand's_intrinsic_charge_e": -0.28}], "angles_degrees": {"N–Ga–N": [161], "N–Ga–O": [83, 85, 89, 98, 101], "O–Ga–O": [112, 115, 133]}, "centre's_charge_e": {"intrinsic": 1.06, "Bader": 1.91}, "dipole_moment_D": 0.89, "highest_filled_level_eV": -6.1, "orbital_gap_eV": 5.9, "zero_point_energy_kJ_per_mol": 1144.4, "entropy_at_298_K_J_per_mol_K": 659, "strongest_harmonic_infrared_bands_[cm⁻¹,km/mol]": [[1157, 426], [2938, 222], [2955, 376], [3007, 193], [3013, 371]], "atoms_Å": "Ga 0.000 0.000 0.000; O -1.165 1.384 -0.260; C -2.047 1.459 -1.333; C -1.908 2.766 -2.094; N -0.738 2.839 -2.951; C -0.403 4.204 -3.279; C -0.900 2.053 -4.152; H -1.936 0.612 -2.026; H -3.087 1.422 -0.970; H -1.835 3.563 -1.350; H -2.830 2.948 -2.679; H -0.224 4.773 -2.365; H 0.508 4.230 -3.881; H -1.199 4.716 -3.849; H 0.017 2.086 -4.744; H -1.099 1.010 -3.903; H -1.729 2.419 -4.784; O 0.203 -1.118 -1.460; C 1.265 -0.831 -2.307; C 1.753 0.602 -2.122; N 1.846 0.898 -0.690; C 3.005 0.253 -0.079; C 1.869 2.335 -0.435; H 0.965 -0.952 -3.357; H 2.096 -1.536 -2.142; H 2.717 0.767 -2.621; H 1.019 1.298 -2.532; H 2.988 0.433 0.993; H 2.962 -0.823 -0.242; H 3.933 0.642 -0.516; H 1.847 2.504 0.641; H 2.775 2.791 -0.854; H 0.987 2.786 -0.885; O 0.696 -0.013 1.710; C -0.059 -0.611 2.706; C -1.474 -0.915 2.225; N -1.411 -1.453 0.866; C -2.718 -1.465 0.227; C -0.822 -2.788 0.832; H 0.422 -1.539 3.053; H -0.135 0.043 3.585; H -2.042 0.016 2.167; H -1.993 -1.604 2.905; H -3.399 -2.163 0.731; H -2.605 -1.766 -0.814; H -3.145 -0.465 0.261; H -0.736 -3.108 -0.204; H 0.178 -2.765 1.263; H -1.437 -3.500 1.397"}}, {"species": "Ga(dmae)2", "name": "bis(2-dimethylaminoethoxo)gallium", "formula": "C8H20GaN2O2", "spin": "doublet", "⟨S²⟩_in_ωB97M-V": 0.752, "starts_relaxed": {"by the learned potential": 32, "by DFT, until clearly higher": 2}, "in_PBE0-D3(BJ)": {"bonds_to_the_centre": [{"ligand": "dmae", "count": 2, "binds": "by 2 of its 2 possible donor atoms", "distances_Å": {"Ga–O": 1.872, "Ga–N": 2.262}, "sum_of_those_bonds'_orders": 1.02, "ligand's_intrinsic_charge_e": -0.29}], "angles_degrees": {"N–Ga–N": [167], "N–Ga–O": [83, 89], "O–Ga–O": [111]}, "centre's_charge_e": {"intrinsic": 0.59, "Bader": 1.24}, "centre's_intrinsic_spin_population": 0.74, "dipole_moment_D": 0.53, "highest_filled_level_eV": -4.31, "orbital_gap_eV": 2.95, "zero_point_energy_kJ_per_mol": 761.6, "entropy_at_298_K_J_per_mol_K": 521, "strongest_harmonic_infrared_bands_[cm⁻¹,km/mol]": [[518, 98], [1153, 300], [2947, 209], [2998, 105], [3005, 526]], "atoms_Å": "Ga 0.000 0.000 0.000; O 0.598 0.368 1.735; C 0.810 -0.723 2.560; C 1.042 -1.998 1.759; N 0.011 -2.141 0.730; C 0.397 -3.098 -0.297; C -1.285 -2.480 1.296; H -0.032 -0.869 3.257; H 1.697 -0.564 3.189; H 1.069 -2.882 2.413; H 1.997 -1.919 1.237; H 0.511 -4.105 0.125; H 1.328 -2.773 -0.755; H -0.372 -3.127 -1.070; H -1.253 -3.455 1.800; H -1.593 -1.720 2.014; H -2.029 -2.514 0.500; O 1.444 -0.396 -1.123; C 2.102 0.683 -1.687; C 1.887 1.958 -0.880; N 0.464 2.135 -0.587; C -0.297 2.503 -1.771; C 0.245 3.089 0.490; H 1.786 0.846 -2.731; H 3.185 0.497 -1.726; H 2.395 1.858 0.081; H 2.292 2.836 -1.404; H 0.032 3.473 -2.166; H -0.179 1.747 -2.545; H -1.355 2.563 -1.515; H -0.821 3.144 0.712; H 0.762 2.742 1.383; H 0.599 4.090 0.210"}}, {"species": "dmae", "name": "2-dimethylaminoethoxyl radical", "formula": "C4H10NO", "smiles": "CN(C)CC[O]", "spin": "doublet", "⟨S²⟩_in_ωB97M-V": 0.758}], "run_times": ["search over shapes, conformers and spins, with the learned potential OrbMol-v2, 3 runs (16 to 49 atoms): 62 to 892 s each on 4 vCPUs (AMD EPYC).", "PBE0-D3(BJ) relaxations and vibrations, in the DFT code (49 atoms): 877 s on 32 vCPUs (Intel Xeon).", "single points in four functionals, with PBE0's charges and bond orders, in the DFT code (49 atoms): 303 s on 32 vCPUs (AMD EPYC).", "PBE0-D3(BJ) relaxations and vibrations, in the DFT code (33 atoms): 625 s on 16 vCPUs (AMD EPYC).", "single points in four functionals, with PBE0's charges and bond orders, in the DFT code (33 atoms): 145 s on 16 vCPUs (AMD EPYC).", "PBE0-D3(BJ) relaxations and vibrations, in the DFT code (16 atoms): 90 s on 4 vCPUs (AMD EPYC).", "single points in four functionals, with PBE0's charges and bond orders, in the DFT code (16 atoms): 119 s on 4 vCPUs (AMD EPYC).", "PBE0-D3(BJ) single points of the two unrelaxed fragments, in the DFT code (33 atoms): 21 s on 16 vCPUs (AMD EPYC)."]}